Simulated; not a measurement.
{"formula": "Mg4In4Ga", "space_group": "I4/mmm", "property": "Bader charges", "method": {"name": "r²SCAN, with Bader's analysis of the density", "program": "our DFT code", "known_error": "In our tests on over 100 crystals, our DFT code's and VASP's mean charges of an element differed by 0.01 e in the median, and by about 0.3 e at most, in perchlorates, where our DFT code's match a calculation with all the electrons."}, "notes": ["A Bader charge is not an oxidation state: in a salt it's usually smaller, and in an alloy it also counts how the atoms share the space.", "Our own script averages the atoms' charges, and gives any maximum of the density on a bond between two like atoms of a non-metal or metalloid to those atoms.", "Electrons between the atoms, as in an electride, count as an atom's unless the density has a maximum there."], "structure": {"cell": {"a": 9.43, "c": 4.575}, "sites": [["Mg", "8i", 0.3266, 0, 0], ["In", "8h", 0.3334, 0.3334, 0], ["Ga", "2a", 0, 0, 0]], "relaxed_in": "r²SCAN", "starting_structure": "a calculated one from the Alexandria database"}, "values": {"mean_charges_e": {"Mg": 1.07, "In": -0.9, "Ga": -0.67}, "mean_basin_volumes_Å3": {"Mg": 12.1, "In": 32.3, "Ga": 25.9}}, "ground_state": {"method": "r²SCAN", "program": "our DFT code", "energy_above_hull_meV_per_atom": 70, "magnetic_order": "none"}, "run_times": {"this_property": ["Our DFT code, r²SCAN single point with Bader charges (9 atoms, 648 k-points): 26 s on 4 vCPUs (AMD EPYC)."]}}